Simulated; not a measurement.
{"formula": "MnAl", "space_group": "P4/mmm", "property": "surface energy and work function", "of": {"face": "(1 0 1)", "termination": "MnAl, with MnAl at 2.20 Å beneath it as cut"}, "method": {"name": "r²SCAN on a slab", "program": "dft", "known_error": "In our r²SCAN tests on four faces of Fe and Ni, work functions were 0.25 to 1.0 eV too low, and Fe's mean surface energy matched measurement; other magnets' are untested."}, "notes": ["The slab was started in the crystal's magnetic order, and no other was tried at the face.", "The surface stress is rough: in our test on one face of a metal, it went from 0.8 to 1.9 N/m with the mesh and the thickness.", "The moments are sizes, for each element's outermost atoms, however deep those lie. Each is within a sphere whose radius is about 0.4 of its atom's shortest bond, so a change in that bond at the face changes the value by that alone.", "The cut breaks 31.7 Mn–Al (2.66 Å), 7.9 Al–Al (2.78 Å) and 7.9 Mn–Mn (2.78 Å) bonds per nm², for the two new faces together.", "The slab is bare and stoichiometric. A learned potential (PET-OMat) chose its cut and starting positions, from which r²SCAN relaxed it. A reconstruction may have been missed, and no other thickness was tried.", "The remaining notes are on the crystal's structure and ground state.", "r²SCAN can give a metal moments that are too large, or that the real one lacks, and can choose the wrong order.", "r²SCAN's large moments on Mn made several metals' volumes over 5% too large in our tests."], "caution": "The crystal's structure or ground state is in some doubt; see the notes after the results.", "structure": {"cell": {"a": 2.784, "c": 3.583}, "sites": [["Mn", "1a", 0, 0, 0], ["Al", "1d", 0.5, 0.5, 0.5]], "relaxed_in": "r²SCAN", "starting_structure": "a calculated one from the Materials Project", "slab": {"atoms": 20, "thickness_A": 11.0, "surface_cell": {"a": 2.78, "b": 9.08, "gamma": 90.0}}}, "values": {"surface_energy_J_per_m2": 1.61, "work_function_eV": 4.65, "tensile_surface_stress_averaged_over_directions_N_per_m": 0.4, "outer_atoms_move_out_from_slab_middle_A": {"Al": 0.12, "Mn": 0.02}, "moment_within_spheres_of_topmost_atoms_μB": {"Mn": 3.71}, "their_moment_within_spheres_in_the_crystal_μB": {"Mn": 3.16}}, "ground_state": {"method": "r²SCAN", "program": "dft", "energy_above_hull_meV_per_atom": 0, "magnetic_order": "antiferromagnetic"}, "notes_on_the_results": {"notes": ["The remaining notes are on the crystal's structure and ground state.", "The crystal's relaxation began in space group Pm-3m with 2 atoms in the primitive cell, and didn't keep that symmetry.", "Against the structure on which the magnetic orders were first compared, the lowest one's relaxation strains the crystal by up to 16.7%."]}, "run_times": {"this_property": ["The learned potential PET-OMat, first guess at the structure, which DFT may not use (4 atoms): 9 s on 4 vCPUs (Intel Xeon).", "The learned potential PET-OMat, screening and relaxations of candidate slabs, 3 runs (at most 96 atoms): from 19 s (1 face) to 52 s (12 faces) on 16 vCPUs, summing to 95 s.", "r²SCAN relaxation in a fixed cell, 4 runs (spin-polarised, cell with vacuum): from 26 s (8 atoms, 169 k-points, 3 steps) to 3.6 min (16 atoms, 78 k-points, 5 steps) on 16 vCPUs, summing to 8.1 min.", "r²SCAN single point, 3 runs (spin-polarised, cell with vacuum): from 61 s to 87 s (both of those: 16 atoms, 160 k-points) on 16 vCPUs (AMD EPYC), summing to 3.8 min.", "r²SCAN single point, 4 runs (spin-polarised): from 11 s (4 atoms, 4,000 k-points) to 57 s (8 atoms, 400 k-points, cell with vacuum) on 4 vCPUs (AMD EPYC), summing to 2.3 min.", "Together these used 3.7 vCPU-hours.", "These runs were for 4 cuts of its faces together."]}}